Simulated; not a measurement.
{"formula": "CsPtH2F8", "space_group": "P-1", "property": "effective masses", "method": {"name": "r²SCAN without spin–orbit coupling or phonons, as the bare bands' conductivity masses, averaged over each edge's carriers at 300 K", "program": "The DFT code and BoltzTraP2 26.3.1"}, "notes": ["A carrier's mass is the harmonic mean over directions.", "The distance to the next band is the least at one k-point, among the states within 0.1 eV of the edge.", "Spin–orbit coupling on its heavy atoms can change the masses markedly.", "The moments are held in their order, which a real crystal may have lost at 300 K. Another order, even of nearly the same energy, can halve or double a heavy mass.", "Values are capped at 50 mₑ. A heavier mass is only rough, and the interpolation's noise can make it far too light.", "The remaining notes are on the crystal's structure and ground state.", "The crystal's structure is within 0.1 Å of space group C2/m.", "The magnetic orders were compared without spin–orbit coupling, which is strong on Pt, and can change which is lowest.", "r²SCAN can choose the wrong magnetic order, or give one to a crystal that really has none."], "caution": "Some of these results are doubtful; see the notes after them.", "structure": {"cell": {"a": 5.282, "b": 5.295, "c": 8.287, "alpha": 77.08, "beta": 77.45, "gamma": 62.01}, "sites": [["Cs", "1a", 0, 0, 0], ["Pt", "1b", 0, 0, 0.5], ["H", "2i", 0.2876, 0.2871, 0.2481], ["F", "2i", 0.2206, 0.2211, 0.4363], ["F", "2i", 0.2357, 0.7551, 0.6651], ["F", "2i", 0.2457, 0.7644, 0.3371], ["F", "2i", 0.3165, 0.317, 0.1279]], "relaxed_in": "r²SCAN", "starting_structure": "a calculated one from the Alexandria database"}, "values": {"electron_mass_mₑ": "over 50", "electron_masses_by_direction_mₑ": {"along c": "over 50", "along [1−10]": "over 50", "at 15° from [110]": "over 50"}, "electron_density_of_states_mass_mₑ": 24, "effective_density_of_conduction_states_at_300_K_per_cm3": 3e+21, "distance_to_the_next_conduction_band_of_its_spin_eV": 2.94, "hole_mass_mₑ": 8.4, "hole_masses_by_direction_mₑ": {"at 7° from a": 3.6, "at 11° from the normal to the ac plane": 12, "normal to the ab plane": "over 50"}, "hole_density_of_states_mass_mₑ": 8.4, "effective_density_of_valence_states_at_300_K_per_cm3": 6.2e+20, "distance_to_the_next_valence_band_of_its_spin_eV": 0.1}, "ground_state": {"method": "r²SCAN", "program": "dft", "energy_above_hull_meV_per_atom": 17, "magnetic_order": "antiferromagnetic"}, "notes_on_the_results": {"notes": ["Electrons: 58 mₑ along c, 130 along [1−10] and 5800 at 15° from [110], with a harmonic mean of 120. Their density-of-states mass, with all bands and valleys, is 24.4 mₑ. At the edge's own wavevector, the next band of its spin lies 3.06 eV higher. Among the states within 0.1 eV of the edge, that vertical distance falls to about 2.94 eV.", "Holes: 3.64 mₑ at 7° from a, 12.2 at 11° from the normal to the ac plane and 27000 normal to the ab plane, with a harmonic mean of 8.41. Their density-of-states mass, with all bands and valleys, is 8.45 mₑ. At the edge's own wavevector, the next band of its spin lies 0.18 eV lower. Among the states within 0.1 eV of the edge, that vertical distance falls to about 0.10 eV.", "The gap of these bands, 0.28 eV, is well under HSE06's, 1.78, so their edges may be other states than the real ones, or have other shapes.", "The magnetic cell is twice as large as the crystal's primitive cell. That folds the bands, so the next band can be the same one, brought from another wavevector.", "The remaining notes are on the crystal's structure and ground state.", "Without a U, the gap in r²SCAN of a compound with moments on an open d shell can be several times too narrow."], "on_the_method": {"known_error": "We have no test on magnets or on bands as narrow as its electrons' and holes', whose masses depend strongly on the functional, and whose real carriers often hop as small polarons."}}, "run_times": {"this_property": ["r²SCAN single point with band energies, 5 runs (24 atoms, 250 k-points, spin-polarised): from 65 s (bands at 1 k-point) to 2.3 min (bands at 320 k-points) on 16 vCPUs (Intel Xeon), summing to 8.1 min.", "BoltzTraP2, band interpolation and Boltzmann transport (24 atoms, 10 bands, 270 irreducible k-points): 4 s on 4 vCPUs (AMD EPYC).", "Together these used 2.2 vCPU-hours."]}}